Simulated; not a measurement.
{"formula": "Sr2Pt2Ga3Sn", "space_group": "Cm", "property": "electric field gradients and quadrupole couplings", "method": {"name": "r²SCAN", "program": "dft", "known_error": "These runs use's own PAW data, which differ from the ground state's."}, "notes": ["The gradients are for atoms at rest. Vzz is the tensor's principal value of largest size. A coupling is the size of eQVzz/h, for the isotope's tabulated quadrupole moment Q (Stone, IAEA, INDC(NDS)-0833, 2021). A site's number counts its element's sites in the structure's order.", "Spin–orbit coupling is left out, which can move the gradients at and beside Pt and Sn. In our tests it moved some heavy elements' by next to nothing, and Bi's in Bi₂Se₃ by over half."], "caution": "Some of these results are doubtful; see the notes after them.", "values": {"sites": {"Sr1": {"Vzz_1e21_V_per_m2": -6.74, "asymmetry": 0.8, "isotope": "87Sr", "quadrupole_coupling_size_MHz": 49.7, "highest_NQR_line_MHz": 7.84}, "Sr2": {"Vzz_1e21_V_per_m2": 6.72, "asymmetry": 0.8, "isotope": "87Sr", "quadrupole_coupling_size_MHz": 49.5, "highest_NQR_line_MHz": 7.82}, "Pt1": {"Vzz_1e21_V_per_m2": 9.79, "asymmetry": 1.0}, "Pt2": {"Vzz_1e21_V_per_m2": -11.7, "asymmetry": 0.69, "Vzz_axis": "along b"}, "Ga1": {"Vzz_1e21_V_per_m2": 6.87, "asymmetry": 0.16, "isotope": "69Ga", "quadrupole_coupling_size_MHz": 28.4, "highest_NQR_line_MHz": 14.3}, "Ga2": {"Vzz_1e21_V_per_m2": 7.11, "asymmetry": 0.07, "isotope": "69Ga", "quadrupole_coupling_size_MHz": 29.4, "highest_NQR_line_MHz": 14.7}, "Ga3": {"Vzz_1e21_V_per_m2": 8.49, "asymmetry": 0.15, "isotope": "69Ga", "quadrupole_coupling_size_MHz": 35.1, "highest_NQR_line_MHz": 17.6}, "Sn": {"Vzz_1e21_V_per_m2": 8.73, "asymmetry": 0.31}}}, "structure": {"cell": {"a": 11.476, "b": 4.277, "c": 7.318, "beta": 90.41}, "sites": [["Sr", "2a", 0, 0, 0], ["Sr", "2a", 0.1176, 0, 0.5182], ["Pt", "2a", 0.2706, 0, 0.0133], ["Pt", "2a", 0.8352, 0, 0.5271], ["Ga", "2a", 0.3873, 0, 0.7134], ["Ga", "2a", 0.72, 0, 0.8284], ["Ga", "2a", 0.724, 0, 0.2092], ["Sn", "2a", 0.4058, 0, 0.3207]], "relaxed_in": "r²SCAN", "starting_structure": "a calculated one from the Open Quantum Materials Database"}, "ground_state": {"method": "r²SCAN", "program": "dft", "energy_above_hull_meV_per_atom": 41, "magnetic_order": "none"}, "notes_on_the_results": {"notes": ["By Löwdin's projections in the DFT code, Pt1's d orbitals hold 9.01 electrons, and dxy + dx²−y² − (dxz + dyz)/2 − dz² is −0.08, with z along the axis of Vzz; Pt2's d orbitals hold 9.02 electrons, and dxy + dx²−y² − (dxz + dyz)/2 − dz² is +0.01, with z along the axis of Vzz. These counts move charge from anions to cations, so they compare only between sites with like neighbours, and to about 0.03 electron. A positive imbalance makes Vzz more positive, but uneven p orbitals, which aren't counted, often outweigh it.", "The gradient at Pt1 and Pt2 is what is left of large parts that cancel.", "At Sr1, Sr2, Ga1, Ga2, Ga3 and Sn, a coarser mesh of k-points may change the gradient by up to a quarter, or by 0.04 × 10²¹ V/m² where it is small.", "We haven't compared a gradient at Pt1 and Pt2 with measurement, so the known error doesn't cover it.", "Where the asymmetry is near 1, Vzz's sign and axis say little."]}, "run_times": {"this_property": ["r²SCAN single point with electric field gradients (8 atoms, 2,240 k-points): 79 s on 16 vCPUs (Intel Xeon).", "r²SCAN single point with electric field gradients on a coarser k-mesh as a check (8 atoms, 1,080 k-points): 2.6 min on 4 vCPUs (Intel Xeon).", "r²SCAN single point (8 atoms, 540 k-points): 24 s on 16 vCPUs (AMD EPYC).", "Together these used 38 vCPU-minutes."]}}